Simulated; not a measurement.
{"formula": "GdNbO4", "space_group": "C2/c", "property": "core-level shift in X-ray photoemission", "of": {"line": "O 1s", "reference": "IrO₂, in space group 136"}, "method": {"name": "r²SCAN without spin–orbit coupling, with a core electron taken out of one atom in a supercell of 72 atoms, and the valence electrons relaxed (ΔSCF). Our own script subtracts the reference crystal's result", "program": "VASP 6.6.1, with our DFT code and pydefect 0.10.1 for a charged supercell's images", "known_error": "Our only tests on magnets were ten lines of Fe, Co, Ni, NiO, Co₃Sn₂S₂, CuBi₂O₄ and VN (to which r²SCAN gives moments), of which divalent Cu's lay 1.5 eV below the measured one, and the others from 0.7 below to 0.4 above, while in ionic oxides without moments most lines were about 1 eV too high."}, "notes": ["The spins were started in the crystal's antiferromagnetic order. The reference, IrO₂, is calculated with no moments allowed, so any shift includes what the moments themselves do.", "The hole leaves the supercell charged. The screening part includes a correction of +0.42 eV for its periodic images, with the electrons' permittivity of 4.8 to 5.4 that our DFT code gives in PBEsol.", "Counted from the valence band's top, as the known error's measurements of such crystals are too, a shift tells as much of that top as of the atom's charge. Counted from the Fermi level, as most spectra are, the line would lie higher by up to that top's real distance from the conduction band. The top is r²SCAN's, whose error differs between kinds of state, so a small shift between two crystals with unlike tops may be the functional's.", "The f states of Gd are treated as ordinary bands, without spin–orbit coupling or a correction for their correlation. If they lie at the valence band's top, the energy, which is counted from there, is less sure than usual.", "The sites of O are numbered as the structure lists them, and a value without a site is the mean over its atoms.", "A positive shift is a higher binding energy than the reference's. The initial-state part is from the level's depth in the ground state, and the screening part is positive where the hole is screened less well than in the reference. Satellites, vibrations and surfaces are left out.", "The level's depth is from the crystal's own cell, and the screening part from two runs of the supercell with the same settings, with the hole and without. There the hole's atom is a species of its own, and the others may have softer PAW files.", "The reference was calculated at its measured structure.", "The remaining notes are on the crystal's structure and ground state.", "In a wide-gap oxide of Ti, V, Nb, Ta, Mo or W, the gap in r²SCAN is typically 0 to 15% below the measured edge of absorption, by our tests.", "r²SCAN can choose the wrong magnetic order, or give one to a crystal that really has none."], "values": {"binding_energy_from_the_valence_band_top_eV": 527.74, "binding_energy_shift_eV": -2.26, "initial_state_part_eV": -3.58, "screening_part_eV": 1.32, "binding_energy_from_the_valence_band_top_by_site_eV": {"O1": 527.74, "O2": 527.75}, "binding_energy_shift_by_site_eV": {"O1": -2.26, "O2": -2.25}, "initial_state_part_by_site_eV": {"O1": -3.59, "O2": -3.57}, "screening_part_by_site_eV": {"O1": 1.32, "O2": 1.32}, "counted_from": "the valence band's top", "reference_counted_from": "the Fermi level"}, "structure": {"cell": {"a": 7.151, "b": 11.119, "c": 5.127, "beta": 131.61}, "sites": [["Gd", "4e", 0, 0.1286, 0.25], ["Nb", "4e", 0, 0.6071, 0.25], ["O", "8f", 0.1571, 0.2909, 0.6612], ["O", "8f", 0.2444, 0.4674, 0.1969]], "relaxed_in": "r²SCAN", "starting_structure": "a calculated one from the Materials Project"}, "ground_state": {"method": "r²SCAN", "program": "our DFT code", "energy_above_hull_meV_per_atom": 0, "magnetic_order": "antiferromagnetic"}, "run_times": {"this_property": ["Our DFT code, PBEsol DFPT permittivity and Born charges with their ground state (12 atoms, 60 k-points, 72-point k-mesh for the field's response in a reduced basis, 192-point k-mesh for the sum of the electric susceptibility, spin-polarised): 99 s on 16 vCPUs (AMD EPYC).", "pydefect, image-charge correction: 1 s on 4 vCPUs (AMD EPYC).", "Its runs, timed or not, include those on its reference."]}}